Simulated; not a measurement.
{"formula": "TlNpBr5", "space_group": "C2/c", "property": "electric field gradients and quadrupole couplings", "method": {"name": "r²SCAN+U (U = 1 eV on Np)", "program": "dft", "known_error": "In our tests on 74 crystals, none a known magnet or with a U, 83 quadrupole couplings lay typically 10% from the measured ones, but small ones can be far off, and in four salts with nearly degenerate d orbitals Fe's Mössbauer splittings were mostly 1.6 to 3 times too large."}, "notes": ["The gradients are for atoms at rest. Vzz is the tensor's principal value of largest size. A coupling is the size of eQVzz/h, for the isotope's tabulated quadrupole moment Q (Stone, IAEA, INDC(NDS)-0833, 2021). A site's number counts its element's sites in the structure's order.", "Spin–orbit coupling is left out, which can move the gradients at and beside Tl and Np. In our tests it moved some heavy elements' by next to nothing, and Bi's in Bi₂Se₃ by over half.", "We haven't compared a gradient at Tl with measurement, so the known error doesn't cover it.", "The gradients are those of the magnetic state, whose order, uneven filling of the orbitals or slight distortion can give a site a gradient or an asymmetry that the structure's symmetry forbids. Where it makes a site's atoms differ, the largest is given. An NQR line leaves out the hyperfine field of that order, which would split it.", "The remaining notes are on the crystal's structure and ground state.", "The ground state's moments on neptunium are the spins alone, without the orbital moments that spin–orbit coupling brings. The real moments on neptunium, and their order, may be quite different, or they may vanish.", "r²SCAN+U can choose the wrong magnetic order, or give one to a crystal that really has none."], "caution": "The crystal's structure or ground state is in some doubt; see the notes after the results.", "values": {"sites": {"Tl": {"Vzz_1e21_V_per_m2": -3.64, "asymmetry": 0.42}, "Np": {"Vzz_1e21_V_per_m2": null}, "Br1": {"Vzz_1e21_V_per_m2": 18.2, "asymmetry": 0.55, "Vzz_axis": "along c", "isotope": "79Br", "quadrupole_coupling_size_MHz": 136, "highest_NQR_line_MHz": 71.4}, "Br2": {"Vzz_1e21_V_per_m2": 10.9, "asymmetry": 0.67, "Vzz_axis": "towards a neighbouring Np", "isotope": "79Br", "quadrupole_coupling_size_MHz": 81.3, "highest_NQR_line_MHz": 43.6}, "Br3": {"Vzz_1e21_V_per_m2": 13.9, "asymmetry": 0.07, "Vzz_axis": "towards a neighbouring Np", "isotope": "79Br", "quadrupole_coupling_size_MHz": 104, "highest_NQR_line_MHz": 51.9}}}, "structure": {"cell": {"a": 12.548, "b": 8.569, "c": 11.223, "beta": 113.8}, "sites": [["Tl", "4e", 0, 0.4751, 0.25], ["Np", "4a", 0, 0, 0], ["Br", "4e", 0, 0.0746, 0.25], ["Br", "8f", 0.0901, 0.2938, 1.0069], ["Br", "8f", 0.2166, 0.1209, 0.6228]], "relaxed_in": "r²SCAN+U (U = 1 eV on Np)", "starting_structure": "a calculated one from the Alexandria database"}, "ground_state": {"method": "r²SCAN+U", "program": "dft", "energy_above_hull_meV_per_atom": 44, "magnetic_order": "ferromagnetic", "kind_of_order_is_decided_in_this_method": false}, "notes_on_the_results": {"notes": ["In 10²¹ V/m², Vzz comes out as +29.9 (asymmetry 0.21) at Np. That isn't given as a value, since the f shell may be partly filled, and this calculation can't be relied on for which of its orbitals are filled.", "By Löwdin's projections, Br1's p orbital along the axis of Vzz holds 1.64 electrons, and the two across it 1.82 each on average; Br2's p orbital along the axis of Vzz holds 1.67 electrons, and the two across it 1.81 each on average; Br3's p orbital along the axis of Vzz holds 1.65 electrons, and the two across it 1.82 each on average. These counts move charge from anions to cations, so they compare only between sites with like neighbours, and to about 0.03 electron. In our tests an imbalance of under 0.2 electron followed the gradient poorly.", "The remaining notes are on the crystal's structure and ground state.", "The magnetic order is undecided, since the lowest states are too close to rank with confidence.", "The gap depends on the order: in r²SCAN+U and on the same k-points, another state, with opposed spins and no net moment, has a gap that is 0.19 eV wider.", "The electrons with a U may settle in several states, and this is the lowest that a search found in this cell."]}, "run_times": {"this_property": ["r²SCAN+U single point with electric field gradients (14 atoms, 72 k-points, spin-polarised): 77 s on 16 vCPUs (Intel Xeon).", "r²SCAN+U single point (14 atoms, 72 k-points, spin-polarised): 2.0 min on 16 vCPUs (Intel Xeon).", "Together these used 52 vCPU-minutes."]}}